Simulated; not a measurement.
{"formula": "FeNb4C2S4", "space_group": "P2/m", "property": "electric field gradients and quadrupole couplings", "method": {"name": "r²SCAN", "program": "dft", "known_error": "In our tests on 74 crystals, none a known magnet or with a U, 83 quadrupole couplings lay typically 10% from the measured ones, but small ones can be far off, and in four salts with nearly degenerate d orbitals Fe's Mössbauer splittings were mostly 1.6 to 3 times too large."}, "notes": ["The gradients are for atoms at rest. Vzz is the tensor's principal value of largest size. A coupling is the size of eQVzz/h, for the isotope's tabulated quadrupole moment Q (Stone, IAEA, INDC(NDS)-0833, 2021). A site's number counts its element's sites in the structure's order.", "The gradients are those of the magnetic state, whose order, uneven filling of the orbitals or slight distortion can give a site a gradient or an asymmetry that the structure's symmetry forbids. Where it makes a site's atoms differ, the largest is given. An NQR line leaves out the hyperfine field of that order, which would split it.", "The remaining notes are on the crystal's structure and ground state.", "r²SCAN can give a metal moments that are too large, or that the real one lacks, and can choose the wrong order.", "r²SCAN puts the magnetic metals Cr, Fe and Co too low in energy beside many of their compounds, so this crystal's energy above the hull may be too high."], "caution": "Some of these results are doubtful; see the notes after them.", "values": {"sites": {"Fe": {"Vzz_1e21_V_per_m2": -5.02, "asymmetry": 0.11}, "Nb1": {"Vzz_1e21_V_per_m2": -0.97, "asymmetry": 0.01, "Vzz_axis": "at 83° to its shortest bond (to C)", "isotope": "93Nb", "quadrupole_coupling_size_MHz": 7.53, "highest_NQR_line_MHz": 1.25}, "Nb2": {"Vzz_1e21_V_per_m2": -1.65, "asymmetry": 0.76, "Vzz_axis": "at 83° to its shortest bond (to C)", "isotope": "93Nb", "quadrupole_coupling_size_MHz": 12.8, "highest_NQR_line_MHz": 2.03}, "C1": {"Vzz_1e21_V_per_m2": 0.32, "asymmetry": 0.07}, "C2": {"Vzz_1e21_V_per_m2": 0.53, "asymmetry": 0.29}, "S1": {"Vzz_1e21_V_per_m2": 2.19, "asymmetry": 0.07, "isotope": "33S", "quadrupole_coupling_size_MHz": 3.68, "highest_NQR_line_MHz": 1.84}, "S2": {"Vzz_1e21_V_per_m2": -2.67, "asymmetry": 0.27, "isotope": "33S", "quadrupole_coupling_size_MHz": 4.48, "highest_NQR_line_MHz": 2.27}}}, "structure": {"cell": {"a": 5.755, "b": 3.317, "c": 8.817, "beta": 101.89}, "sites": [["Fe", "1a", 0, 0, 0], ["Nb", "2m", 0.1199, 0, 0.3688], ["Nb", "2n", 0.3715, 0.5, 0.6326], ["C", "1f", 0, 0.5, 0.5], ["C", "1g", 0.5, 0, 0.5], ["S", "2m", 0.271, 0, 0.8251], ["S", "2n", 0.2314, 0.5, 0.1729]], "relaxed_in": "r²SCAN", "starting_structure": "a calculated one from the Materials Project"}, "ground_state": {"method": "r²SCAN", "program": "dft", "energy_above_hull_meV_per_atom": 18, "magnetic_order": "antiferromagnetic"}, "notes_on_the_results": {"notes": ["By Löwdin's projections, Nb1's d orbitals hold 4.03 electrons, and dxy + dx²−y² − (dxz + dyz)/2 − dz² is +0.01, with z along the axis of Vzz; Nb2's d orbitals hold 4.01 electrons, and dxy + dx²−y² − (dxz + dyz)/2 − dz² is +0.02, with z along the axis of Vzz. These counts move charge from anions to cations, so they compare only between sites with like neighbours, and to about 0.03 electron. A positive imbalance makes Vzz more positive, but uneven p orbitals, which aren't counted, often outweigh it.", "At Fe, C1, C2, S1 and S2, a coarser mesh of k-points may change the gradient by up to a quarter, or by 0.04 × 10²¹ V/m² where it is small."]}, "run_times": {"this_property": ["r²SCAN single point with electric field gradients, 2 runs (22 atoms, spin-polarised): 2.0 min (280 k-points) and 3.0 min (594 k-points) on 16 vCPUs (AMD EPYC).", "r²SCAN single point (22 atoms, 300 k-points, spin-polarised): 1.9 min on 16 vCPUs (AMD EPYC).", "Together these used 1.8 vCPU-hours."]}}